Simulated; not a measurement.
{"formula": "Ge4Te3Se", "space_group": "R3m", "property": "point defect", "of": {"defect": "Te on Ge's site", "site": ["Ge", "3a", 0, 0, 0]}, "method": {"name": "r²SCAN+rVV10 supercell at one k-point, searched from several starting structures in PBEsol, corrected for its size, and set against HSE06's band edges", "program": "VASP 6.6.1, with our DFT code for the band edges and the permittivity, and pydefect 0.10.1 for the correction", "known_error": "This sort of defect wasn't checked systematically, but donors' levels deeper than 0.1 eV were 0.4 eV from measured ones on average, and anion vacancies' 0.6 eV; formation energies were 0.5 eV off for Schottky and Frenkel pairs, nearly all in halides, and a like calculation of neutral oxygen vacancies was 0.8 eV off."}, "notes": ["Charges from +2 to 0 were calculated, in a supercell of 48 atoms whose images lie 10.2 Å apart. There, at one mean-value k-point, away from Γ, VASP relaxed ten defect structures with PBEsol, and then, with r²SCAN+rVV10, the best at each charge that the defect held. A relaxation stops, often at its first step in the second functional, once it is predicted to gain under 4 meV more in the first or 8 meV in the second, and that gain is counted. One that runs out of steps may have up to 50 meV left. The size correction (after Kumagai and Oba) uses a static permittivity of 38 to 106 by axis, from our DFT code's perturbation theory with r²SCAN. That functional gives this crystal a direct gap of only 0.35 eV, so the permittivity is a rough one, from a coarse k-mesh that avoids the points of high symmetry. Of two sites it is on the one that is lowest at a charge of +2, by 0.02 eV in PBEsol. Its other charges were started only there, and on another site its levels may differ.", "Only the nearest neighbours are listed, so longer bonds may be left out.", "The remaining notes are on the crystal's structure and ground state.", "The ground state's two gaps alone don't show whether spin–orbit coupling has inverted the bands."], "caution": "Some of these results are doubtful; see the notes after them.", "values": {"stable_charges": null, "transition_levels": null, "formation_energy_with_fermi_level_at_valence_band_top_eV": null, "formation_energy_with_fermi_level_in_mid_gap_eV": null}, "structure": {"cell": {"a": 8.236, "c": 10.785}, "sites": [["Ge", "3a", 0, 0, 0], ["Ge", "9b", 0.1575, 0.8425, 0.3335], ["Te", "9b", 0.1664, 0.8336, 0.802], ["Se", "3a", 0, 0, 0.4559]], "relaxed_in": "r²SCAN+rVV10", "starting_structure": "an ordered model of a disordered alloy, made by putting other elements into a structure from the Materials Project or the Crystallography Open Database and relaxing it with the learned potential PET-OMat"}, "ground_state": {"method": "r²SCAN+rVV10", "program": "our DFT code", "energy_above_hull_meV_per_atom": 47, "magnetic_order": "none"}, "notes_on_the_results": {"notes": ["The band edges are HSE06's, by our DFT code, 0.5 eV apart. Aligned by the mean electrostatic potential, HSE06's valence-band top lies 0.07 eV below r²SCAN+rVV10's, and its conduction-band bottom 0.09 eV above r²SCAN+rVV10's, whose gap is 0.33 eV with the supercell's settings. These values leave out spin–orbit coupling, which narrows the ground state's gap by 0.06 eV. Unless it is said below, a deep level stays put while those edges move, so its depth changes by that edge's shift.", "The defect's levels aren't settled, since at a charge of 0 the whole cell rearranged. Started from the same rearrangement, the perfect supercell gains nothing that matters in PBEsol, so the rearrangement is the defect's own, and reaches too far for this cell.", "The study goes on without counting those runs of the defect, so none of the numbers below is settled. As the Fermi level rises through the gap, the defect's charge goes from +2 to +1, then 0. (+2/+1) lies 0.25 eV above the valence-band top and 0.23 eV below the conduction-band bottom. (+1/0) lies 0.31 eV above the valence-band top and 0.17 eV below the conduction-band bottom.", "At a charge of +2, it has 6 Te at 2.84 to 3.38 Å, where Ge had 6 Te at 2.79 to 3.19 Å. At a charge of +1, with one unpaired electron and 60% of the atoms' spin on two Te and one Ge, it has 6 Te at 2.89 to 3.27 Å, where Ge had 6 Te at 2.79 to 3.19 Å. At a charge of 0, it has 6 Te at 2.97 to 3.20 Å, where Ge had 6 Te at 2.79 to 3.19 Å, and lies 0.3 Å off the site.", "Formation energy, not settled: 0.96 eV with the Fermi level in mid-gap (0.48 eV at the valence-band top and 1.04 eV at the conduction-band bottom), under the conditions of growth that favour the defect most, with chemical potentials, counted from the elements at 0 K, of −0.07 eV for Te and −0.07 eV for Ge, in equilibrium with solid GeTe from Alexandria and solid GeSe₂ from the Materials Project. Under the conditions that favour it least, it costs 0.13 eV more. These energies put the crystal 47 meV per atom above its competing phases of other formulas, so it is taken as level with them, which narrows the chemical potentials' range or fixes them.", "At a charge of +1 the defect can capture a hole from the valence-band top, which frees 0.25 eV. Its luminescence isn't settled, since its levels aren't, so these numbers are only for information. The atoms then move, by 3.4 amu^½ Å in mass-weighted distance, and give 0.16 eV to phonons, so the emission peaks at 0.09 eV. By the forces that set off that motion, the phonons' mean energy is 14 meV, and so the Huang–Rhys factor is 11. That makes the band 0.11 eV wide at half its height in the cold, and 0.22 eV at 300 K. The two states' parabolas cross 0.01 eV up, which is the classical barrier to capture without light. Any error in HSE06's gap passes into these energies.", "At a charge of 0 at least one starting structure didn't settle, or rearranged the whole cell, and is left out. No run was made at a negative charge, since the search stops where PBEsol shows no level of the defect's own for more electrons, so such a state isn't ruled out. That near the valence-band top, and at so high a charge, (+2/+1) may not lie in the gap at all, given the error of the correction for the cell's size.", "The remaining notes are on the crystal's structure and ground state.", "In r²SCAN+rVV10, a gap as narrow as this crystal's is often half the real one, or less."]}, "run_times": {"this_property": ["Our DFT code, r²SCAN single point, 2 runs (8 atoms): 6 s (54 k-points) and 7 s (196 k-points) on 4 vCPUs (AMD EPYC).", "Our DFT code, r²SCAN single point with band energies, 4 runs (8 atoms, 108 k-points): from 9 s (bands at 28 k-points) to 20 s (bands at 101 k-points) on 4 vCPUs (AMD EPYC), summing to 49 s.", "Our DFT code, HSE06 single point with band energies (8 atoms, 80 k-points, bands at 3 k-points): 69 s on 16 vCPUs (AMD EPYC).", "Our DFT code, r²SCAN DFPT permittivity and Born charges with their ground state (8 atoms, 50 k-points): 2.4 min on 4 vCPUs (AMD EPYC).", "Our DFT code, r²SCAN DFPT Γ-point phonons with their ground state (8 atoms, 50 k-points): 22 s on 16 vCPUs (AMD EPYC).", "pydefect, finite-size charge corrections, 9 runs: 2 to 3 s each on 4 vCPUs, summing to 19 s.", "Its runs, timed or not, include those on the perfect crystal, and any on an element, but not those behind its hull of competing phases."]}}